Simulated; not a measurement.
{"step": "Si3H8* + Cl* → SiH3SiH2SiH2* + HCl*", "covered_by": "Cl*, 12 in the cell, or 7.9 a nm²", "face": "TaSi₂(10-12)", "about": "Part of a network of reactions for the thermal atomic layer deposition of TaSi2 on itself. The slab was cut from the crystal at rev-vdW-DF2's lattice (a = 4.800, c = 6.586 Å), and is 7.6 Å thick, with its lowest 52% of atoms held and Si outermost. In rev-vdW-DF2 it had the lowest surface energy of 24 endings of 6 low-index faces that aren't polar, each in its smallest cell, at chemical potentials midway between those of the film's equilibria with its two neighbouring solids. In rev-vdW-DF2's tests of this slab with Cl, CO and an adatom, a finer k-mesh than the energies' moved an energy of adsorption by up to 0.009 eV (0.6%), a wider cell (where the site was the same) by 0.01 eV (0.7%), and more held layers by 0.06 eV (3.8%), where the percentages are of those energies' mean size.", "method": "Plane-wave PAW DFT in our DFT code. rev-vdW-DF2 made the structures and vibrations, from starts that learned potentials proposed, and r²SCAN+rVV10, optB88-vdW and RPBE are single points on those structures. optB88-vdW is close kin to rev-vdW-DF2, so their agreement shows little. RPBE has no dispersion, so it binds large fragments too weakly, to the slab and to each other. A star marks what is adsorbed. Energies are electronic, with no zero-point energy unless they say so. PET-MAD ran with D3 dispersion. The slab is Ta27Si60, with its lowest 45 atoms held, in a cell of 1.53 nm² by 27.5 Å, with a dipole correction. Its k-mesh is 2×2 shifted for structures and 3×3 shifted for energies, which are extrapolated from a Gaussian smearing of 0.2 eV. Each energy had a search for lower electronic states. rev-vdW-DF2's also tested for a magnet, and the other methods have spin only where it found one. In a bond or a structure the slab's atoms are marked (s) and the layer's (l), and z is from the slab's highest atom under the layer alone. Atoms count as bonded within 1.22 times the sum of their covalent radii plus 0.1 Å, and hollows of different stacking aren't told apart. Wavenumbers are with the slab held still, so by the reduced mass the stretch of a bond to one of its atoms is too low, by up to about half where that atom is much the lighter. The layer is held still too, so the stretch of a heavy atom's bond to one of its light atoms can be several times too low. The layer's copies are spectators, and whatever the equation names is added to them. Every structure has that same count, which stay whole on the slab but are arranged anew, and its energy is taken against the layer alone, as its own search arranged it, which needn't be the lowest way. What is added can squeeze the spectators into the rest of a small cell, which can cost more than on a wide face at this coverage. Only a metal atom that is added, bare or in a complex, may bond to spectators, and not if one of its ligands is their like. Any other bond to one counts as another species, and so as another step. Whether such a layer would form, or last at a process's temperature, isn't tested here. Each reactant and product is at its lowest found, in a cell of its own with the whole layer. But Si3H8* was sought by landing the free molecule, so a lower form may lie behind a barrier. A path may pass through such a form, and the values still count from the given one.", "the_layer_alone_in_rev-vdW-DF2": {"copies_by_their_bonds": {"Cl to 1 Si and 1 Ta": 6, "Cl to 1 Si": 5, "Cl to 2 Ta": 1}, "it_rebuilds_the_face": "It moves atoms of the slab by up to about 1.3 Å."}, "search": "The learned potential PET-MAD began 18 scans and 40 guesses with the bonds half made, tried tops in 64 further arrangements of the spectators, and refined the lowest. DFT tried 2 of its lowest paths, and a lower one may exist. Moves between sites, of the spectators too, are taken to be faster than the step.", "known_errors": ["Against 15 barriers of small molecules on Ru, Rh, Ir and NiAl, derived from measurements (three are those of functionals that match molecular beams, one of them RPBE), the mean absolute error was 0.41 eV (46% of the mean size) in rev-vdW-DF2, 0.50 (55%) in r²SCAN+rVV10, 0.35 (39%) in optB88-vdW and 0.16 (18%) in RPBE. On average rev-vdW-DF2 put the 7 from the gas 0.56 eV (77%) too low, the 5 splittings on the surface 0.29 eV (31%) too low and the 3 recombinations 0.28 eV (22%) too high. In rev-vdW-DF2, 29 differences between them of over 0.2 eV (0.87 on average) were 58% off, and 86% had the right sign. So rev-vdW-DF2 missed our pass mark (0.2 eV and 25%, with differences under 50% off and 85% right in sign). RPBE met it. Trends between faces are barely tested. No measured case had a halogen, a precursor or a large ligand, or was on Mo or a silicide.", "That check is of clean faces. Among spectators only two values were checked, water's binding among O on Ru and CO's barrier to burning among O on Rh (with 0.44 of a layer, against the measured 0.5), and the mean absolute error was 0.18 eV (20% of the mean size) in rev-vdW-DF2, 0.33 (37%) in r²SCAN+rVV10, 0.18 (21%) in optB88-vdW and 0.27 (30%) in RPBE. These are too few for a pass.", "A lower arrangement may exist. A fragment that is no step's reactant has seldom had such a start.", "Of 161 random states and tops on covered faces, a search twice as long from another seed found one lower by over 0.1 eV for 29 (18%), by 1.12 eV at most, and only a higher one for 25. It found one for 1 of the 2 that had none.", "In 14 random cases with no spin in the narrower cells, VASP's r²SCAN+rVV10 gave the saddles' heights over their two ends within 0.008 eV of this program's on average (1.0% of their mean size), and 0.04 eV at worst."], "outcome": "The top is a saddle that was converged on DFT's forces, with a negative curvature along its mode. DFT relaxations from its two sides gave the structures before and after it. Those could stop at 0.05 eV/Å, so either may be a shelf and no true minimum.", "top_above_the_reactants_eV": {"covered": {"rev-vdW-DF2": 2.27, "r²SCAN+rVV10": 2.45, "optB88-vdW": 2.33, "RPBE": 2.75, "range": "0.48 eV, 20% of their mean size (0.18 eV without RPBE)"}}, "rates": {"about": "By transition-state theory, at kT/h over the highest in free energy of the top and the two sides, with no tunnelling, diffusion or count of equivalent paths. Where two fragments meet, a constant is per site, and is to be multiplied by both coverages. The adsorbate's atoms vibrate harmonically on a rigid slab, with imaginary modes and those under 50 cm⁻¹ raised to that, which understates the entropy of what is loosely bound. They leave out the layer's own vibrations and the entropy of its arrangements. The products apart have no energy here, so no rise to them is counted.", "°C": [200, 300, 400], "forward": {"rev-vdW-DF2_zero_point_change_to_the_top_eV": -0.11, "rev-vdW-DF2_prefactor_over_the_top_at_300_°C_per_s": "4.1e+11", "log10_rate_constant_per_s": {"rev-vdW-DF2": [-11.4, -7.4, -4.6], "r²SCAN+rVV10": [-13.3, -8.9, -5.9], "optB88-vdW": [-12.0, -7.9, -5.0], "RPBE": [-16.5, -11.6, -8.2], "range": [5.1, 4.2, 3.6], "range_without_RPBE": [1.9, 1.5, 1.3]}}}, "in_rev-vdW-DF2": {"apart": {"Si3H8*": "it lies clear of the slab", "Cl*": "Cl to 2 Ta"}, "along_the_path": {"before": {"eV_against_the_top_on_the_structures_mesh": -1.54, "parting_Si8–H11_Å": 1.48, "forming_H11–Cl12_Å": 2.84, "bonded": "H to 1 Ta; Cl to 1 Si"}, "top": {"eV_against_the_top_on_the_structures_mesh": 0.0, "parting_Si8–H11_Å": 1.99, "forming_H11–Cl12_Å": 1.45, "bonded": "Si to 1 Si and 1 Ta; H to 1 Ta"}, "after": {"eV_against_the_top_on_the_structures_mesh": -0.92, "parting_Si8–H11_Å": 3.87, "forming_H11–Cl12_Å": 1.3, "bonded": "Si to 1 Si and 1 Ta; H to 1 Ta"}}, "at_the_top": {"bonds_to_the_slab_Å": {"Si8–Ta(s)": [2.83], "Si8–Si(s)": [2.91], "H10–Ta(s)": [1.94]}, "own_bonds_Å": {"Si1–H2": 1.49, "Si1–H3": 1.49, "Si1–H4": 1.49, "Si1–Si5": 2.35, "Si5–H6": 1.49, "Si5–H7": 1.5, "Si5–Si8": 2.36, "Si8–H9": 1.49, "Si8–H10": 1.64, "H11–Cl12": 1.45}, "bader_charge_e": -0.3, "bader_charges_e": {"Si1": 1.98, "Si5": 1.3, "Si8": 0.95, "Cl12": -0.35}, "work_function_eV": {"the_layer_alone": 5.36, "with_it": 5.27}, "wavenumbers_cm-1": "368i 40 52 75 85 89 100 124 136 148 183 342 382 414 425 472 481 547 628 648 659 732 750 813 850 887 915 918 1229 1351 2120 2148 2150 2161 2164 2174", "to_the_nearest_spectators_Å": ["H6–Cl(l) 2.71", "Si8–Cl(l) 3.25", "Si8–Cl(l) 3.47"]}}, "notes": ["Si3H8* is bound differently on the clean face (Si to 1 Si and 2 Ta; H to 1 Ta (×2)), so the two faces' values are of unlike states.", "The clean face's top is no saddle.", "Where a top lies below the reactants or the products, the barrier is only the rise to the higher of those."], "doubts": ["Some of these results are doubtful; see the notes after them."], "notes_on_the_results": {"doubts": ["Si3H8*, with the layer, moves an atom of the slab by about 1.27 Å, so it doesn't simply lie on the face as that was cut.", "In rev-vdW-DF2 1 of 6 starts of Si3H8* didn't stay as they were. The lowest of those moved an atom of the surface by 2.0 Å, 0.05 eV above the given state.", "On PET-MAD 30 of 112 starts of Si3H8* broke up, so it may split where it reaches the slab, as most of those starts put it in a ready hole in the layer. Its state is only the lowest that stayed whole.", "In rev-vdW-DF2 3 of 4 starts of Si3H8* on the clean face didn't stay as they were. The lowest of those became SiH3SiH2* + SiH2* + H*, 0.81 eV below the given state, which may be short-lived.", "On PET-MAD 12 of 48 starts of Si3H8* on the clean face broke up, so it may split as it lands. Its state is only the lowest that stayed whole.", "Cl*, with the layer, moves an atom of the slab by about 1.5 Å, so it doesn't simply lie on the face as that was cut.", "The top, with the layer, moves an atom of the slab by about 1.53 Å, so it doesn't simply lie on the face as that was cut."]}, "run_times": ["a search for a fragment's layers with the learned potential PET-MAD (108 atoms): 3,490 s on 16 vCPUs (AMD EPYC).", "anneals by molecular dynamics, and relaxations with a learned potential, and not DFT (99 atoms): 97 s on one shared H100.", "relaxations with a learned potential, and not DFT (99 atoms): 2 s on one shared H100.", "rev-vdW-DF2 relaxation of a slab in our DFT code, 5 runs (99 atoms): 101 to 229 s each on 16 vCPUs (AMD EPYC, Intel Xeon).", "rev-vdW-DF2 single point on a slab in our DFT code, with a search for lower electronic states, 4 runs (99 to 111 atoms): 120 to 389 s each on 16 vCPUs (AMD EPYC, Intel Xeon).", "a search for a fragment's poses with the learned potential PET-MAD (98 atoms): 548 s on 16 vCPUs (AMD EPYC).", "a search for a step's saddles with the learned potential PET-MAD, 2 runs (99 to 111 atoms): 1,696 to 2,705 s each on 16 vCPUs (AMD EPYC).", "a search for a fragment's poses among spectators with the learned potential PET-MAD (110 atoms): 1,832 s on 16 vCPUs (AMD EPYC).", "rev-vdW-DF2 search for a saddle and its ends in our DFT code, with the learned potential PET-MAD choosing the steps (111 atoms): 1,967 s on 16 vCPUs (Intel Xeon).", "r²SCAN+rVV10 single point on a slab in our DFT code, with a search for lower electronic states, 2 runs (99 to 111 atoms): 366 to 391 s each on 16 vCPUs (Intel Xeon).", "optB88-vdW single point on a slab in our DFT code, with a search for lower electronic states, 2 runs (99 to 111 atoms): 88 to 103 s each on 16 vCPUs (AMD EPYC, Intel Xeon).", "RPBE single point on a slab in our DFT code, with a search for lower electronic states, 2 runs (99 to 111 atoms): 58 to 88 s each on 16 vCPUs (AMD EPYC, Intel Xeon).", "rev-vdW-DF2 force constants of an adsorbate by finite differences in our DFT code, 2 runs (111 atoms): 663 to 1,345 s each on 16 vCPUs (AMD EPYC, Intel Xeon)."]}